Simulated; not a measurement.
{"formula": "CuPd2PtO6", "space_group": "Cmmm", "property": "magnetocrystalline anisotropy and orbital moments", "method": {"name": "r²SCAN with spin–orbit coupling, by second variation with a local stand-in for r²SCAN's exchange–correlation kernel in the spins' response", "program": "dft", "known_error": "On 20 ferromagnetic metals in our tests, given their measured structures and orders, it had the measured easy direction for 15 and the anisotropy constant within a factor of two for 10, but another order can reverse its sign."}, "notes": ["These values belong to the calculated collinear order, which may well not be the real one, and another order would have others.", "The finest k-mesh has 3,456 points, with 71 empty bands and a smearing of 0.1 eV.", "An element's sites are numbered as they come in the structure.", "The remaining notes are on the crystal's structure and ground state.", "r²SCAN+U can choose the wrong magnetic order, or give one to a crystal that really has none."], "caution": "The crystal's structure or ground state is in some doubt; see the notes after the results.", "values": {"anisotropy_constant_MJ_per_m3": null}, "structure": {"cell": {"a": 7.21, "b": 9.933, "c": 3.08}, "sites": [["Cu", "2a", 0, 0, 0], ["Pd", "4f", 0.25, 0.25, 0.5], ["Pt", "2b", 0.5, 0, 0], ["O", "4j", 0, 0.1449, 0.5], ["O", "8p", 0.2037, 0.3727, 0]], "relaxed_in": "r²SCAN+U (U = 3 eV on Cu)", "starting_structure": "a calculated one from the Open Quantum Materials Database"}, "ground_state": {"method": "r²SCAN+U", "program": "dft", "energy_above_hull_meV_per_atom": 31, "magnetic_order": "ferromagnetic", "kind_of_order_is_decided_in_this_method": false}, "notes_on_the_results": {"notes": ["None of the figures below is given as a value, since it is an oxide or a halide that comes out as a metal, which is often false and then spoils the anisotropy.", "Spin–orbit coupling is added to the collinear state by second variation. In r²SCAN the spin moments within atomic spheres are Cu 0.60, O1 0.15 μB. This calculation leaves out the U, so its moments and gap differ from the ground state's. The net spin moment gives μ₀M = 0.09 T.", "The easiest direction comes out as b. Spins along c cost 0.009 meV per magnetic atom more, and along a, the hardest, 0.613. The barrier between the first two is K = 0.013 MJ/m³, to within about 0.028 from the k-points and their smearing.", "Orbital moments within atomic spheres, in second variation, with the spins along b and then along c, and positive where parallel to the atom's spin: Cu 0.029 and 0.026; Pd 0.008 and 0.006 μB.", "The remaining notes are on the crystal's structure and ground state.", "The magnetic order is undecided, since the lowest states are too close to rank with confidence.", "The crystal comes out as a metal with its U, which suits insulators: a U favours moments, and an order of charges or orbitals that would open a gap can be missed."]}, "run_times": {"this_property": ["r²SCAN single point with force-theorem magnetic anisotropy, 2 runs (10 atoms, 432 k-points, spin-polarised): 38 s and 99 s (3,456-point k-mesh for the non-self-consistent bands) on 16 vCPUs (AMD EPYC).", "pymatgen, Ewald sums of magnetic dipoles: 1 s on 4 vCPUs (AMD EPYC).", "Together these used 37 vCPU-minutes."]}}